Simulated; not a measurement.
{"formula": "InSn3Se6", "space_group": "P2_1/m", "property": "orbital make-up of the electronic states", "method": {"name": "r²SCAN+rVV10, with Löwdin's projections of the states", "program": "our DFT code", "known_error": "In our tests on 61 crystals, our DFT code and VASP agreed within 0.05 eV on a centre and 1 point on a share nine times in ten, but another choice of orbitals often changes a share by 10 to 60% of itself, and typically moves a centre by 0.1 eV, or by 0.3 for an early metal's d and 0.7 for a metal's p."}, "notes": ["Our DFT code projects the states on free atoms' orbitals, made orthogonal by Löwdin's method, and our own script averages over energy, so counts and shares are approximate.", "A shell's centre is the mean energy of the middle 80% of its filled states, over all its element's atoms, and its marks are the means around their 10% and 90% points. Its count includes its share of the bonds, so a formally empty shell has one too.", "Energies are from the Fermi level, and states are counted down to −17 eV. A shell may have gaps between its marks, so its centre is a mean and needn't be a level. Weight in a distant band can pull a mark far out, and the centre too.", "Densities of states are of both spins, and are converged to about 5%, except beside narrow peaks and in dips. Those at the Fermi level are averaged over about 0.1 eV, so beside a steep edge they take in its tail.", "The rest of the states lies in shells that aren't named, such as most elements' outer s, or in no orbital, as between the atoms.", "These states are calculated without spin–orbit coupling, which would split In 5p, Se 4p and Sn 5p."], "values": {"filled_shells": {"In 5s": {"electrons_per_atom": 1.2, "centre_eV": -5.43, "lower_mark_eV": -10.2, "upper_mark_eV": -1.3}, "In 5p": {"electrons_per_atom": 1.5, "centre_eV": null, "lower_mark_eV": null, "upper_mark_eV": -1.8}, "Sn 5s": {"electrons_per_atom": 1.5, "centre_eV": -7.42, "lower_mark_eV": -12.4, "upper_mark_eV": -2.1}, "Sn 5p": {"electrons_per_atom": 2.0, "centre_eV": null, "lower_mark_eV": null, "upper_mark_eV": -2.1}, "Se 4p": {"electrons_per_atom": 4.5, "centre_eV": -3.16, "lower_mark_eV": -6.3, "upper_mark_eV": -1.3}}, "states_at_the_fermi_level_per_eV_per_atom": 0.11, "mean_states_per_eV_per_atom_in_ranges_from_the_fermi_level": {"−1.5 to 0 eV": 0.33, "−0.3 to 0 eV": 0.096, "0 to 0.3 eV": 0.12, "0 to 1.5 eV": 0.33}, "shares_at_the_fermi_level_percent": {"Se 4p": 50, "Sn 5s": 19, "In 5s": 11, "Sn 5p": 9, "In 5p": 4, "the rest": 6}, "states_at_the_fermi_level_per_eV_per_atom_of_its_element": {"In 5s": 0.12, "In 5p": 0.043, "Sn 5s": 0.069, "Sn 5p": 0.034, "Se 4p": 0.092}}, "structure": {"cell": {"a": 12.553, "b": 3.832, "c": 12.713, "beta": 118.26}, "sites": [["In", "2e", 0.1877, 0.25, 0.2424], ["Sn", "2e", 0.1512, 0.25, 0.9086], ["Sn", "2e", 0.5063, 0.25, 0.7262], ["Sn", "2e", 0.8622, 0.25, 0.3895], ["Se", "2e", 0.2758, 0.25, 0.574], ["Se", "2e", 0.4415, 0.25, 0.1259], ["Se", "2e", 0.6321, 0.25, 0.6186], ["Se", "2e", 0.7318, 0.25, 0.1504], ["Se", "2e", 0.8605, 0.25, 0.9424], ["Se", "2e", 0.9456, 0.25, 0.7049]], "relaxed_in": "r²SCAN+rVV10", "starting_structure": "a calculated one from the Alexandria database"}, "ground_state": {"method": "r²SCAN+rVV10", "program": "our DFT code", "energy_above_hull_meV_per_atom": 99, "magnetic_order": "none"}, "notes_on_the_results": {"notes": ["Part of In 5p lies far down, among the s bands, which pull its lower mark down to −13.8 eV, and can pull its centre too, which comes out at −6.18 eV, so neither is given as a value.", "Part of Sn 5p lies far down, among the s bands, which pull its lower mark down to −13.7 eV, and can pull its centre too, which comes out at −5.28 eV, so neither is given as a value.", "Within 1.5 eV of the Fermi level the density of states, per eV and atom and averaged over about 0.1 eV, is highest (0.79) at −1.35 eV. Within 1.5 eV of the Fermi level it is lowest (0.064) at −0.35 eV."]}, "run_times": {"this_property": ["Our DFT code, r²SCAN+rVV10 single point with density of states (20 atoms, 144 k-points, 612-point k-mesh for the density of states): 3.1 min on 16 vCPUs (Intel Xeon)."]}}